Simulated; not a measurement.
{"formula": "ScRhAs", "space_group": "Pnma", "property": "relaxed structure and formation energy", "method": {"name": "r²SCAN", "program": "dft", "known_error": "On compounds other than oxides and halides in our tests, it missed measured formation enthalpies by 0.06 eV per atom and volumes by 1.6% on average. Its competing phases and elements may have used any of our builds. Put on one zero, their energies agreed within 0.13 meV per atom in nine of ten, but about one magnetic run in fifty ended in another state."}, "notes": ["A learned potential took the relaxation's first steps, and DFT finished it. No distortion of lower symmetry was looked for, except any that an order of spins or orbitals brings, so the crystal may be unstable against one.", "The hull is built from a list of measured and predicted phases of these elements, in the same method. Most of those were relaxed by a learned potential and then loosely by DFT, which in a few left the potential's cell as it was.", "In our tests the cohesive energies of 22 transition metals missed by 0.4 eV per atom on average, and a compound carries its elements' errors in proportion.", "The states at the Fermi level are averaged over about 0.1 eV.", "The formation energy is relative to hcp Sc (ferromagnetic in r²SCAN, unlike the real metal; the moments lower that metal by about 40 meV per Sc atom), fcc Rh and black As (not its usual form)."], "caution": "Some of these results are doubtful; see the notes after them.", "values": {"formation_energy_eV_per_atom": -1.205, "energy_above_hull_meV_per_atom": 5, "cohesive_energy_eV_per_atom": 5.32, "band_gap_eV": 0.0, "states_at_fermi_level_per_eV_per_atom": 0.73, "unenhanced_sommerfeld_coefficient_mJ_per_K2_per_mol_of_atoms": 1.72, "density_g_per_cm3": 7.53, "volume_Å3_per_atom": 16.38, "magnetic_order": "none", "dimensions_of_bonding": 3, "is_polar": false, "nearest_neighbours_Å": {"Rh–As": 2.48, "Sc–As": 2.77}, "neighbours": {"Sc": "5 As (1 at 2.77, 2 at 2.81 and 2 at 2.82 Å), 6 Rh at 2.95 to 3.09 Å and 4 Sc (2 at 3.42 and 2 at 3.45 Å) [1 more As at 3.71 Å]", "Rh": "4 As (2 at 2.48, 1 at 2.51 and 1 at 2.58 Å), 6 Sc at 2.95 to 3.09 Å and 2 Rh at 2.97 Å [RhAs₄ tetrahedron, angles 97 to 118°]", "As": "4 Rh (2 at 2.48, 1 at 2.51 and 1 at 2.58 Å) and 5 Sc (1 at 2.77, 2 at 2.81 and 2 at 2.82 Å)"}, "lowest_mixture_of_other_formulas": [{"formula": "ScAs", "space_group": "Fm-3m", "share_of_atoms": 0.353, "formation_energy_eV_per_atom": -1.593, "structure_is_from": "the Materials Project"}, {"formula": "Sc4Rh7As6", "space_group": "Im-3m", "share_of_atoms": 0.333, "formation_energy_eV_per_atom": -1.035, "structure_is_from": "Alexandria"}, {"formula": "Sc2Rh5As", "space_group": "Pbam", "share_of_atoms": 0.314, "formation_energy_eV_per_atom": -0.863, "structure_is_from": "Alexandria"}], "energy_above_that_mixture_meV_per_atom": -27}, "structure": {"cell": {"a": 6.546, "b": 3.986, "c": 7.535}, "sites": [["Sc", "4c", 0.0292, 0.25, 0.1851], ["Rh", "4c", 0.1522, 0.25, 0.5616], ["As", "4c", 0.2646, 0.25, 0.8795]], "relaxed_in": "r²SCAN", "before_relaxation": {"source": "a calculated one from the Alexandria database", "space_group": "Pnma", "cell": {"a": 6.553, "b": 4.016, "c": 7.597}, "sites": [["Sc", "4c", 0.029, 0.25, 0.1842], ["Rh", "4c", 0.1534, 0.25, 0.5616], ["As", "4c", 0.2641, 0.25, 0.879]]}}, "notes_on_the_results": {"notes": ["Through its 5 As, Sc shares edges with 6 Sc and 6 Rh, and corners with 8 Sc (Sc–As–Sc 134 to 138°) and 8 Rh. Through its 4 As, Rh shares edges with 6 Sc and 2 Rh, and corners with 8 Sc and 8 Rh (Rh–As–Rh 107 to 126°).", "The crystal lies 5 meV per atom above another structure of this formula, one from OQMD in space group P-62m. That structure has a formation energy of −1.210 eV per atom and 16.3 Å³ per atom, and is listed with 9 atoms in its primitive cell. On its own mesh of k-points, that structure's gap is zero in r²SCAN.", "No lower state came from starting with parallel or opposed spins."]}, "run_times": {"relaxation_and_ground_state": ["The learned potential PET-MAD, first guess at the structure, which DFT may not use (12 atoms): 14 s on 4 vCPUs (AMD EPYC).", "r²SCAN single point, 9 runs (12 atoms): from 17 s (168 k-points, light settings) to 66 s (168 k-points, spin-polarised, light settings) on 4 vCPUs (Intel Xeon), summing to 5.8 min.", "r²SCAN single point, 3 runs (spin-polarised, light settings): from 7 s (12 atoms, 168 k-points) to 25 s (24 atoms, 96 k-points) on 16 vCPUs (AMD EPYC), summing to 49 s.", "r²SCAN relaxation (12 atoms, 200 k-points, 6 steps): 13 s on 16 vCPUs (AMD EPYC).", "r²SCAN single point with band energies (12 atoms, 224 k-points, bands at 204 k-points): 13 s on 16 vCPUs (AMD EPYC).", "Together these used 44 vCPU-minutes."]}}